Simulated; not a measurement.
{"formula": "Zr3ZnIn", "space_group": "P2_1/m", "property": "plasma frequency and Fermi velocity", "method": {"name": "r²SCAN", "program": "The DFT code and BoltzTraP2 26.3.1", "known_error": "In our tests on 28 metals, its plasma frequencies missed the measured ones by 13% in the median and were mostly too high, most of all in the magnets Fe and FeSn, at 1.7 and 2.6 times the measured."}, "notes": ["BoltzTraP2 interpolated the bands from 2050 irreducible k-points. The sums over the Fermi surface are at 300 K, without spin–orbit coupling. The plasma frequency is Drude's, unscreened. All electrons are taken to have one mean free path λ, which isn't calculated. Correlations that make electrons heavier are left out."], "structure": {"cell": {"a": 5.782, "b": 4.903, "c": 7.677, "beta": 105.71}, "sites": [["Zr", "2e", 0.1481, 0.25, 0.4919], ["Zr", "2e", 0.308, 0.25, 0.924], ["Zr", "2e", 0.7288, 0.25, 0.7385], ["Zn", "2e", 0.9475, 0.25, 0.1171], ["In", "2e", 0.5948, 0.25, 0.3144]], "relaxed_in": "r²SCAN", "starting_structure": "a calculated one from the Alexandria database"}, "values": {"plasma_frequency_eV": 2.2, "rms_fermi_velocity_1e5_m_per_s": 2.7, "resistivity_times_mean_free_path_1e-16_ohm_m2": 30.0, "lowest_plasma_frequency_eV": 1.74, "highest_plasma_frequency_eV": 2.52, "resistivity_times_mean_free_path_along_best_axis_1e-16_ohm_m2": 23.0, "resistivity_times_mean_free_path_along_worst_axis_1e-16_ohm_m2": 45.1}, "ground_state": {"method": "r²SCAN", "program": "dft", "energy_above_hull_meV_per_atom": 70, "magnetic_order": "none"}, "notes_on_the_results": {"notes": ["The plasma frequency is 2.52 eV along b, 2.25 at 15° from a and 1.74 at 15° from the normal to the ab plane, with a root mean square of 2.20. On their own k-mesh, these sums have 0.53 states per eV and atom at the Fermi level.", "The resistivity times λ is 23.0 × 10⁻¹⁶ Ω m² along b, 29.1 at 12° from a and 45.1 at 12° from the normal to the ab plane, with a harmonic mean of 30.0."]}, "run_times": {"this_property": ["r²SCAN single point with band energies, 7 runs (10 atoms, 224 k-points): from 11 s (bands at 275 k-points) to 53 s (bands at 2,050 k-points) on 16 vCPUs (AMD EPYC), summing to 2.5 min.", "BoltzTraP2, band interpolation and Boltzmann transport, 4 runs (10 atoms, 7 bands): from 3 s (108 irreducible k-points) to 17 s (2,050 irreducible k-points) on 4 vCPUs, summing to 29 s.", "Together these used 41 vCPU-minutes."]}}